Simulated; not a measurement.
{"formula": "Sc2MgTiC", "space_group": "P4/mmm", "property": "orbital make-up of the electronic states", "method": {"name": "r²SCAN, with Löwdin's projections of the states", "program": "our DFT code", "known_error": "In our tests on 61 crystals, our DFT code and VASP agreed within 0.05 eV on a centre and 1 point on a share nine times in ten, but another choice of orbitals often changes a share by 10 to 60% of itself, and typically moves a centre by 0.1 eV, or by 0.3 for an early metal's d and 0.7 for a metal's p."}, "notes": ["Our DFT code projects the states on free atoms' orbitals, made orthogonal by Löwdin's method, and our own script averages over energy, so counts and shares are approximate.", "A shell's centre is the mean energy of the middle 80% of its filled states, over all its element's atoms, and its marks are the means around their 10% and 90% points. Its count includes its share of the bonds, so a formally empty shell has one too.", "Energies are from the Fermi level, and states are counted down to −17 eV. A shell may have gaps between its marks, so its centre is a mean and needn't be a level. Weight in a distant band can pull a mark far out, and the centre too.", "Densities of states are of both spins, and are converged to about 5%, except beside narrow peaks and in dips. Those at the Fermi level are averaged over about 0.1 eV, so beside a steep edge they take in its tail.", "The rest of the states lies in shells that aren't named, such as most elements' outer s, or in no orbital, as between the atoms. Most metals' empty p shells aren't projected on, so their neighbours' counts and shares take in part of that weight.", "The d shell of Sc is wide enough to take in part of the neighbours' states, so its weight in the filled states and at the Fermi level can be too high."], "caution": "The crystal's structure or ground state is in some doubt; see the notes after the results.", "structure": {"cell": {"a": 4.607, "c": 4.264}, "sites": [["Sc", "2e", 0, 0.5, 0.5], ["Mg", "1a", 0, 0, 0], ["Ti", "1c", 0.5, 0.5, 0], ["C", "1d", 0.5, 0.5, 0.5]], "relaxed_in": "r²SCAN", "starting_structure": "a calculated one from the Alexandria database"}, "values": {"filled_shells": {"Sc 3d": {"electrons_per_atom": 1.9, "centre_eV": -1.43, "lower_mark_eV": -4.7, "upper_mark_eV": -0.2}, "Ti 3d": {"electrons_per_atom": 2.8, "centre_eV": -1.4, "lower_mark_eV": -4.2, "upper_mark_eV": -0.2}, "C 2p": {"electrons_per_atom": 3.6, "centre_eV": -2.75, "lower_mark_eV": -4.1, "upper_mark_eV": -1.5}}, "states_at_the_fermi_level_per_eV_per_atom": 0.57, "mean_states_per_eV_per_atom_in_ranges_from_the_fermi_level": {"−1.5 to 0 eV": 0.77, "−0.3 to 0 eV": 0.74, "0 to 0.3 eV": 0.56, "0 to 1.5 eV": 0.68}, "shares_at_the_fermi_level_percent": {"Sc 3d": 48, "Ti 3d": 37, "C 2p": 2, "the rest": 12}, "states_at_the_fermi_level_per_eV_per_atom_of_its_element": {"Sc 3d": 0.68, "Ti 3d": 1.06, "C 2p": 0.07}}, "ground_state": {"method": "r²SCAN", "program": "our DFT code", "energy_above_hull_meV_per_atom": 77, "magnetic_order": "antiferromagnetic"}, "notes_on_the_results": {"notes": ["Within 1.5 eV of the Fermi level the density of states, per eV and atom and averaged over about 0.1 eV, is highest (1.29) at −0.45 eV. It stays above half of that from −0.88 to −0.08 eV. Within 1.5 eV of the Fermi level it is lowest (0.35) at the lower end of that range.", "The remaining notes are on the crystal's structure and ground state.", "Only some starts reach its moments, and DFT often gives such a metal moments that the real one lacks, so this one's may not be real."]}, "run_times": {"this_property": ["Our DFT code, r²SCAN single point with density of states (10 atoms, 256 k-points, 1,568-point k-mesh for the density of states, spin-polarised): 47 s on 16 vCPUs (Intel Xeon)."]}}